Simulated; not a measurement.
{"formula": "YbPO4", "space_group": "I4_1/amd", "property": "a calculation that gave no result", "of": "the optical frequencies, with the atoms that move in each", "method": {"name": "lattice dynamics at Γ, starting from the crystal as relaxed in rev-vdW-DF2", "program": "VASP 6.6.1", "in_general": "The harmonic frequencies at the zone centre of the primitive cell are calculated in the ground state's own method and magnetic order, for a metal or an insulator. They leave out the longitudinal shift, anharmonicity and the rest of the zone, so they can't show that a crystal is stable. Against 15 or more crystals' measurements, r²SCAN's and HSE06's highest frequency was typically 2 or 3% off, more if soft. Our DFT code gives the force constants, or VASP the forces on displaced atoms, from which our own scripts take them. The scripts impose the crystal's symmetry and the acoustic sum rule, and find the modes."}, "notes": ["Its times may leave out other runs that it had begun."], "structure": {"origin_choice": 2, "cell": {"a": 6.861, "c": 6.033}, "sites": [["Yb", "4a", 0, 0.75, 0.125], ["P", "4b", 0, 0.25, 0.375], ["O", "16h", 0, 0.0736, 0.2143]], "relaxed_in": "rev-vdW-DF2", "starting_structure": "a measured one from the Crystallography Open Database"}, "notes_on_the_results": {"notes": ["It was stopped before it finished."]}, "run_times": {"this_calculation": ["VASP, rev-vdW-DF2 forces in one displaced cell for Γ phonons, unfinished (12 atoms, 9×9×9 k-mesh, spin-polarised): 4.0 h on 16 vCPUs (AMD EPYC)."]}}